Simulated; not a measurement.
{"formula": "Ni8Al", "space_group": "I4/mmm", "property": "Bader charges", "method": {"name": "r²SCAN, with Bader's analysis of the density", "program": "our DFT code", "known_error": "In our tests on over 100 crystals, our DFT code's and VASP's mean charges of an element differed by 0.01 e in the median, and by about 0.3 e at most, in perchlorates, where our DFT code's match a calculation with all the electrons."}, "notes": ["Sites are numbered by element in the order of the structure's list, and are given only where an element's atoms differ by 0.05 e or more.", "A Bader charge is not an oxidation state: in a salt it's usually smaller, and in an alloy it also counts how the atoms share the space.", "Our own script averages the atoms' charges, and gives any maximum of the density on a bond between two like atoms of a non-metal or metalloid to those atoms.", "Electrons between the atoms, as in an electride, count as an atom's unless the density has a maximum there.", "The remaining notes are on the crystal's structure and ground state.", "r²SCAN can give a metal moments that are too large, or that the real one lacks, and can choose the wrong order."], "values": {"mean_charges_e": {"Ni": -0.26, "Al": 2.1}, "charges_of_unlike_sites_e": {"Ni1": -0.33, "Ni2": -0.19}, "mean_basin_volumes_Å3": {"Ni": 11.4, "Al": 4.7}}, "structure": {"cell": {"a": 7.411, "c": 3.506}, "sites": [["Ni", "8h", 0.3322, 0.3322, 0], ["Ni", "8i", 0.3348, 0, 0], ["Al", "2a", 0, 0, 0]], "relaxed_in": "r²SCAN", "starting_structure": "a calculated one from the Alexandria database"}, "ground_state": {"method": "r²SCAN", "program": "our DFT code", "energy_above_hull_meV_per_atom": 24, "magnetic_order": "ferromagnetic"}, "run_times": {"this_property": ["Our DFT code, r²SCAN single point with Bader charges (9 atoms, 1,029 k-points, spin-polarised): 79 s on 4 vCPUs (AMD EPYC)."]}}